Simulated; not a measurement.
{"formula": "MnCo", "space_group": "R-3m", "property": "orbital make-up of the electronic states", "method": {"name": "r²SCAN, with Löwdin's projections of the states", "program": "our DFT code", "known_error": "In our tests on 61 crystals, our DFT code and VASP agreed within 0.05 eV on a centre and 1 point on a share nine times in ten, but another choice of orbitals often changes a share by 10 to 60% of itself, and typically moves a centre by 0.1 eV, or by 0.3 for an early metal's d and 0.7 for a metal's p."}, "notes": ["Our DFT code projects the states on free atoms' orbitals, made orthogonal by Löwdin's method, and our own script averages over energy, so counts and shares are approximate.", "A shell's centre is the mean energy of the middle 80% of its filled states, over all its element's atoms, and its marks are the means around their 10% and 90% points. Its count includes its share of the bonds, so a formally empty shell has one too.", "Energies are from the Fermi level, and states are counted down to −12 eV. A shell may have gaps between its marks, so its centre is a mean and needn't be a level. Weight in a distant band can pull a mark far out, and the centre too.", "Densities of states are of both spins, and are converged to about 5%, except beside narrow peaks and in dips. Those at the Fermi level are averaged over about 0.1 eV, so beside a steep edge they take in its tail.", "The rest of the states lies in shells that aren't named, such as most elements' outer s, or in no orbital, as between the atoms. Most metals' empty p shells aren't projected on, so their neighbours' counts and shares take in part of that weight.", "The remaining notes are on the crystal's structure and ground state.", "r²SCAN puts the magnetic metals Cr, Fe and Co too low in energy beside many of their compounds, so one that has been made can seem unstable, most of all where that element is among its competing phases.", "r²SCAN can give a metal moments that are too large, or that the real one lacks, and can choose the wrong order.", "r²SCAN's large moments on Mn made several metals' volumes over 5% too large in our tests."], "caution": "The crystal's structure or ground state is in some doubt; see the notes after the results.", "values": {"filled_shells": {"Mn 3d": {"electrons_per_atom": 5.7, "centre_eV": -2.91, "lower_mark_eV": -4.7, "upper_mark_eV": -1.2}, "Co 3d": {"electrons_per_atom": 7.7, "centre_eV": -2.91, "lower_mark_eV": -4.8, "upper_mark_eV": -1.2}}, "states_at_the_fermi_level_per_eV_per_atom": 0.77, "mean_states_per_eV_per_atom_in_ranges_from_the_fermi_level": {"−1.5 to 0 eV": 0.72, "−0.3 to 0 eV": 0.53, "0 to 0.3 eV": 0.99, "0 to 1.5 eV": 1.07}, "shares_at_the_fermi_level_percent": {"Co 3d": 48, "Mn 3d": 33, "the rest": 19}, "states_at_the_fermi_level_per_eV_per_atom_of_its_element": {"Mn 3d": 0.51, "Co 3d": 0.74}}, "structure": {"cell": {"a": 2.701, "c": 24.039}, "sites": [["Mn", "6c", 0, 0, 0.1225], ["Co", "6c", 0, 0, 0.3731]], "relaxed_in": "r²SCAN", "starting_structure": "a calculated one from the Alexandria database"}, "ground_state": {"method": "r²SCAN", "program": "our DFT code", "energy_above_hull_meV_per_atom": 267, "magnetic_order": "antiferromagnetic"}, "notes_on_the_results": {"notes": ["Within 1.5 eV of the Fermi level the density of states, per eV and atom and averaged over about 0.1 eV, is highest (1.87) at the lower end of that range. Within 1.5 eV of the Fermi level it is lowest (0.46) at −0.25 eV.", "The remaining notes are on the crystal's structure and ground state.", "Another structure of this formula, one from the Materials Project in space group Pm-3m, lies 197 meV per atom below the crystal."]}, "run_times": {"this_property": ["Our DFT code, r²SCAN single point with density of states (8 atoms, 15×15×15 k-mesh, 28×28×28 k-mesh for the density of states, spin-polarised): 2.6 min on 16 vCPUs (Intel Xeon)."]}}